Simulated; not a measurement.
{"formula": "MnSnS3", "space_group": "Pnma", "property": "orbital make-up of the electronic states", "method": {"name": "r²SCAN+rVV10, with Löwdin's projections of the states", "program": "our DFT code", "known_error": "In our tests on 61 crystals, our DFT code and VASP agreed within 0.05 eV on a centre and 1 point on a share nine times in ten, but another choice of orbitals often changes a share by 10 to 60% of itself, and typically moves a centre by 0.1 eV, or by 0.3 for an early metal's d and 0.7 for a metal's p."}, "notes": ["Our DFT code projects the states on free atoms' orbitals, made orthogonal by Löwdin's method, and our own script averages over energy, so counts and shares are approximate.", "A shell's centre is the mean energy of the middle 80% of its filled states, over all its element's atoms, and its marks are the means around their 10% and 90% points. Its count includes its share of the bonds, so a formally empty shell has one too.", "Energies are from the Fermi level, and states are counted down to −12 eV, or −17 for Sn 5s, Sn 5p and S 3p. A shell may have gaps between its marks, so its centre is a mean and needn't be a level. Weight in a distant band can pull a mark far out, and the centre too.", "Densities of states are of both spins, and are converged to about 5%, except beside narrow peaks and in dips. Those at the Fermi level are averaged over about 0.1 eV, so beside a steep edge they take in its tail.", "The rest of the states lies in shells that aren't named, such as most elements' outer s, or in no orbital, as between the atoms. Most metals' empty p shells aren't projected on, so their neighbours' counts and shares take in part of that weight.", "These states are calculated without spin–orbit coupling, which would split Sn 5p.", "The remaining notes are on the crystal's structure and ground state.", "Without a U, r²SCAN+rVV10 can turn an insulating sulfide or selenide with moments into a metal, as r²SCAN did GaV₄S₈ in our tests, though most such metals had no gap in HSE06 either.", "r²SCAN+rVV10 can give a metal moments that are too large, or that the real one lacks, and can choose the wrong order."], "structure": {"cell": {"a": 8.648, "b": 3.564, "c": 13.055}, "sites": [["Mn", "4c", 0.1574, 0.25, 0.0491], ["Sn", "4c", 0.0209, 0.25, 0.666], ["S", "4c", 0.0077, 0.25, 0.8978], ["S", "4c", 0.184, 0.25, 0.4891], ["S", "4c", 0.274, 0.25, 0.2107]], "relaxed_in": "r²SCAN+rVV10", "starting_structure": "a calculated one from the Open Quantum Materials Database"}, "values": {"filled_shells": {"Mn 3d": {"electrons_per_atom": 5.3, "centre_eV": -3.92, "lower_mark_eV": -5.4, "upper_mark_eV": -2.2}, "Sn 5s": {"electrons_per_atom": 1.8, "centre_eV": -5.66, "lower_mark_eV": -10.2, "upper_mark_eV": -0.9}, "Sn 5p": {"electrons_per_atom": 1.8, "centre_eV": null, "lower_mark_eV": null, "upper_mark_eV": -1.2}, "S 3p": {"electrons_per_atom": 4.6, "centre_eV": -3.52, "lower_mark_eV": -6.1, "upper_mark_eV": -1.3}}, "states_at_the_fermi_level_per_eV_per_atom": 0.19, "mean_states_per_eV_per_atom_in_ranges_from_the_fermi_level": {"−1.5 to 0 eV": 0.35, "−0.3 to 0 eV": 0.11, "0 to 0.3 eV": 0.36, "0 to 1.5 eV": 0.64}, "shares_at_the_fermi_level_percent": {"S 3p": 53, "Mn 3d": 29, "Sn 5p": 7, "Sn 5s": 6, "the rest": 6}, "states_at_the_fermi_level_per_eV_per_atom_of_its_element": {"Mn 3d": 0.28, "Sn 5s": 0.056, "Sn 5p": 0.063, "S 3p": 0.17}}, "ground_state": {"method": "r²SCAN+rVV10", "program": "our DFT code", "energy_above_hull_meV_per_atom": 93, "magnetic_order": "ferromagnetic"}, "notes_on_the_results": {"notes": ["Part of Sn 5p lies far down, among the s bands, which pull its lower mark down to −13.6 eV, and can pull its centre too, which comes out at −5.09 eV, so neither is given as a value.", "Within 1.5 eV of the Fermi level the density of states, per eV and atom and averaged over about 0.1 eV, is highest (0.96) at +0.95 eV. Within 1.5 eV of the Fermi level it is lowest (0.100) at −0.15 eV."]}, "run_times": {"this_property": ["Our DFT code, r²SCAN+rVV10 single point with density of states (20 atoms, 120 k-points, 720-point k-mesh for the density of states, spin-polarised): 2.0 min on 16 vCPUs (AMD EPYC)."]}}